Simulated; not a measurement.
{"formula": "Zr4PtCu3", "space_group": "Pmm2", "property": "plasma frequency and Fermi velocity", "method": {"name": "r²SCAN", "program": "The DFT code and BoltzTraP2 26.3.1", "known_error": "In our tests on 28 metals, its plasma frequencies missed the measured ones by 13% in the median and were mostly too high, most of all in the magnets Fe and FeSn, at 1.7 and 2.6 times the measured."}, "notes": ["BoltzTraP2 interpolated the bands from 2335 irreducible k-points. The sums over the Fermi surface are at 300 K, without spin–orbit coupling. The plasma frequency is Drude's, unscreened. All electrons are taken to have one mean free path λ, which isn't calculated. Correlations that make electrons heavier are left out.", "These are the figures of the magnetic order that is given, and can change much with that order."], "caution": "The crystal's structure or ground state is in some doubt; see the notes after the results.", "structure": {"cell": {"a": 3.353, "b": 4.173, "c": 10.296}, "sites": [["Zr", "1a", 0, 0, 0], ["Zr", "1b", 0, 0.5, 0.2856], ["Zr", "1c", 0.5, 0, 0.4918], ["Zr", "1d", 0.5, 0.5, 0.7844], ["Pt", "1a", 0, 0, 0.7208], ["Cu", "1b", 0, 0.5, 0.5578], ["Cu", "1c", 0.5, 0, 0.2143], ["Cu", "1d", 0.5, 0.5, 0.0643]], "relaxed_in": "r²SCAN", "starting_structure": "a calculated one from the Alexandria database"}, "values": {"plasma_frequency_eV": 2.34, "rms_fermi_velocity_1e5_m_per_s": 2.29, "resistivity_times_mean_free_path_1e-16_ohm_m2": 23.5, "lowest_plasma_frequency_eV": 1.51, "highest_plasma_frequency_eV": 3.26, "resistivity_times_mean_free_path_along_best_axis_1e-16_ohm_m2": 13.0, "resistivity_times_mean_free_path_along_worst_axis_1e-16_ohm_m2": 51.8}, "ground_state": {"method": "r²SCAN", "program": "dft", "energy_above_hull_meV_per_atom": 35, "magnetic_order": "antiferromagnetic", "kind_of_order_is_decided_in_this_method": false}, "notes_on_the_results": {"notes": ["The plasma frequency is 3.26 eV along a, 1.88 along b and 1.51 along c, with a root mean square of 2.34. On their own k-mesh, these sums have 0.72 states per eV and atom at the Fermi level.", "The resistivity times λ is 13.0 × 10⁻¹⁶ Ω m² along a, 31.5 along b and 51.8 along c, with a harmonic mean of 23.5.", "The remaining notes are on the crystal's structure and ground state.", "The magnetic order is undecided, since the lowest states are too close to rank with confidence. DFT often gives a metal weak moments that the real one lacks, so this one's may not be real."]}, "run_times": {"this_property": ["r²SCAN single point with band energies, 19 runs (16 atoms, 324 k-points, spin-polarised): from 79 s (bands at 68 k-points) to 3.4 min (bands at 320 k-points) on 16 vCPUs (AMD EPYC), summing to 44 min.", "BoltzTraP2, band interpolation and Boltzmann transport, 5 runs (16 atoms, 32 bands): from 6 s (68 irreducible k-points) to 52 s (2,335 irreducible k-points) on 4 vCPUs (AMD EPYC), summing to 86 s.", "Together these used 12 vCPU-hours."]}}